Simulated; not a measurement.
{"formula": "Cs2AgClF8", "space_group": "Immm", "property": "electric field gradients and quadrupole couplings", "method": {"name": "r²SCAN", "program": "dft", "known_error": "In our tests on 74 crystals, 83 quadrupole couplings of various elements lay typically 10% from the measured ones, and within 25% four times in five, though small ones can be far off."}, "notes": ["The gradients are for atoms at rest. Vzz is the tensor's principal value of largest size. A coupling is the size of eQVzz/h, for the isotope's tabulated quadrupole moment Q (Stone, IAEA, INDC(NDS)-0833, 2021). A site's number counts its element's sites in the structure's order.", "The remaining notes are on the crystal's structure and ground state.", "r²SCAN puts Cu's and Ag's filled d levels too high, so such a compound's gap is typically 1 to 2 eV too narrow, and can close."], "structure": {"cell": {"a": 5.349, "b": 6.53, "c": 12.6}, "sites": [["Cs", "4i", 0, 0, 0.2183], ["Ag", "2b", 0, 0.5, 0.5], ["Cl", "2d", 0.5, 0, 0.5], ["F", "4g", 0, 0.2207, 0], ["F", "4j", 0.5, 0, 0.3551], ["F", "8l", 0, 0.2989, 0.389]], "relaxed_in": "r²SCAN", "starting_structure": "a calculated one, made by putting other elements into a structure from the Materials Project or the Crystallography Open Database and relaxing it with the learned potential PET-OMat"}, "values": {"sites": {"Cs": {"Vzz_1e21_V_per_m2": -4.95, "asymmetry": 0.03, "isotope": "133Cs", "quadrupole_coupling_size_MHz": 0.411, "highest_NQR_line_MHz": 0.088}, "Ag": {"Vzz_1e21_V_per_m2": -15.8, "asymmetry": 0.22}, "Cl": {"Vzz_1e21_V_per_m2": -76.4, "asymmetry": 0.0, "Vzz_axis": "along a", "isotope": "35Cl", "quadrupole_coupling_size_MHz": 151, "highest_NQR_line_MHz": 75.4}, "F1": {"Vzz_1e21_V_per_m2": 23.7, "asymmetry": 0.12}, "F2": {"Vzz_1e21_V_per_m2": 23.5, "asymmetry": 0.13}, "F3": {"Vzz_1e21_V_per_m2": 21.9, "asymmetry": 0.06}}}, "ground_state": {"method": "r²SCAN", "program": "dft", "energy_above_hull_meV_per_atom": 11, "magnetic_order": "none"}, "notes_on_the_results": {"notes": ["By Löwdin's projections, Cl's p orbital along the axis of Vzz holds 1.99 electrons, and the two across it 0.90 each on average. These counts move charge from anions to cations, so they compare only between sites with like neighbours, and to about 0.03 electron. In our tests such counts followed large changes of a gradient, but not always those of about 10%."]}, "run_times": {"this_property": ["r²SCAN single point with electric field gradients (12 atoms, 160 k-points): 21 s on 4 vCPUs (Intel Xeon).", "r²SCAN single point (12 atoms, 160 k-points): 25 s on 4 vCPUs (Intel Xeon).", "Together these used 3.1 vCPU-minutes."]}}